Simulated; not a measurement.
{"formula": "MnAg2Au8", "space_group": "C2/m", "property": "magnetic ground state among collinear orders", "method": {"name": "r²SCAN", "program": "dft", "known_error": "On metals of V to Ni other than oxides and halides in our tests, it told rightly whether a magnet has a net moment or is an antiferromagnet in 82 of 96, made strong magnets' net moments 14% too large on average, and gave moments to 13 of 22 that have no magnetic order. Its competing phases and elements may have used any of our builds. Put on one zero, their energies agreed within 0.13 meV per atom in nine of ten, but about one magnetic run in fifty ended in another state."}, "notes": ["The moments are spins alone, and a site's is that within a sphere whose radius is about 0.4 of its atom's shortest bond.", "The values with spin–orbit coupling rest on a further run, with no atom moved and the spins started along c. All the others leave it out.", "Moments that are too large can reverse the polarisation's sign, as they do in iron.", "In our tests r²SCAN made most magnetic metals' net moments too large, a few by over half. A weak moment can be several times too large, and even a large one may not be real."], "caution": "Some of these results are doubtful; see the notes after them.", "values": {"magnetic_order": "ferromagnetic", "kind_of_order_is_decided_in_this_method": true, "net_moment_μB_per_formula_unit": 4.5, "magnetisation_T": 0.28, "site_moments_μB": {"Mn": 4.34}, "spin_polarisation_at_fermi_level_percent": -3, "with_spin_orbit": {"sizes_of_spin_moments_μB": {"Mn": 4.33}, "net_spin_moment_μB_per_formula_unit": 4.48}, "without_it_on_the_same_k_points": {"sizes_of_spin_moments_μB": {"Mn": 4.34}, "net_spin_moment_μB_per_formula_unit": 4.51}, "list_of_orders": [{"order": "parallel spins", "energy_meV_per_magnetic_atom": 0}, {"order": "spins opposed in none of the Mn–Mn pairs at 4.09 Å, all at 6.50 Å and none at 7.69 Å", "energy_meV_per_magnetic_atom": 4.8}, {"order": "spins opposed in none of the Mn–Mn pairs at 4.09 Å, all at 6.50 Å and half at 7.69 Å", "energy_meV_per_magnetic_atom": 4.9}, {"order": "spins opposed in none of the Mn–Mn pairs at 4.09 Å, all at 6.50 Å and all at 7.69 Å", "energy_meV_per_magnetic_atom": 13.3}, {"order": "spins opposed in all of the Mn–Mn pairs at 4.09 Å, none at 6.50 Å and half at 7.69 Å", "energy_meV_per_magnetic_atom": 27}]}, "structure": {"cell": {"a": 14.818, "b": 4.093, "c": 6.507, "beta": 105.55}, "sites": [["Mn", "2a", 0, 0, 0], ["Ag", "4i", 0.275, 0, 0.3665], ["Au", "4i", 0.0905, 0, 0.4454], ["Au", "4i", 0.1802, 0, 0.9107], ["Au", "4i", 0.365, 0, 0.8219], ["Au", "4i", 0.4554, 0, 0.2691]], "relaxed_in": "r²SCAN", "starting_structure": "a calculated one from the Alexandria database"}, "ground_state": {"method": "r²SCAN", "program": "dft", "energy_above_hull_meV_per_atom": 5}, "notes_on_the_results": {"notes": ["By their coarse meshes of k-points, the list's energies can be several meV off.", "The polarisation is averaged over about 0.1 eV, and is negative since it favours the minority spin.", "This is the lowest state found from seven collinear starts. The list's distances and energies, per Mn, are from rougher runs with fewer k-points, on the structure relaxed from parallel spins. With the two compared states relaxed and with the full k-points, the best other state (spins opposed in none of the pairs at 4.09 Å, all at 6.50 Å and half at 7.69 Å) lies 8.5 meV per Mn higher. The list leaves out further states, from +13.3 up."]}}